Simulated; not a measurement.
{"subject": "Segregation of Mg to the coherent interface of Ir(111) with Ru(0001)", "series": ["Guests at the coherent interface of Ir(111) with Ru(0001), in which the guest changes", "Mg at the interfaces of Ir (fcc), in which the other material or the faces that meet changes"], "method": "Plane-wave PAW r²SCAN, at a cutoff of 570 eV, with no spin–orbit coupling, zero-point energy or entropy. The periodic cell has 120 sites and one guest for every 0.77 nm² of the interface, 9.4 Å from its images. Its size is fixed, and its second interface, whose atoms are held, is 13.3 Å away across the Ir. The learned potential PET-MAD proposed forms at the interface from 16 starts. r²SCAN relaxed 2 of those forms, mostly the likeliest to be lowest. The perfect crystal, in a cell of 108 sites, was searched likewise. The starts had the guest both on sites and in holes, and an atom that it replaces goes to the perfect crystal. A guest beside a vacancy wasn't tried, and a large one may lie lower there. Nor was it tried on the sites of the Ru or inside that, where it may lie lower. Relaxations ran to 0.015 eV/Å, looser than the program's default, on 6 k-points with a Gaussian smearing of 0.25 eV. Each energy is a single point on 36 k-points, at a smearing of 0.15 eV, with a search for lower electronic states, extrapolated to no smearing. In those the program solves a few k-points and interpolates to the rest, which isn't its default, and the search's trials take a coarser mesh. The other cells' meshes are about as dense. The other methods are such single points on r²SCAN's lowest structures, scaled to their own volume of Ir: PBEsol (360 eV, lengths × 0.9959) and RPBE (360 eV, lengths × 1.011). Neighbours are an element's atoms up to 1.25 times as far as its nearest. A segregation energy is a form's energy less that of the guest's lowest form in the perfect crystal, so a negative one means that the interface binds it. Whether the guest would dissolve or precipitate isn't tested.", "known_errors": "In our tests on 6 cases at interfaces, twice the area moved the lowest segregation energy by 0.04 eV on average (8% of the mean size, and at most 0.11 eV), and the change in the work of separation by 0.07 eV on average (8% of the mean size, and at most 0.18 eV). Harder searches on other potentials found a form over 0.05 eV lower, in the bulk or at the interface, in none of 20 random cases, and on the faces in 4 of 20. None of those tests had a compound wire or SiO2. ", "lab_check": "Too few measurements could be compared to pass or fail our segregation energies at interfaces. Against the only one, a loosely measured enthalpy at Al's interface with Al₂O₃, r²SCAN bound the guest too weakly, by 57% of the measured size.", "clean_interface": {"method": "r²SCAN", "surface_cells_of_wire_and_partner": [1, 1], "angle_between_their_shortest_lattice_vectors_deg": 0.0, "wire_strain_percent": 0, "partner_principal_strains_percent": [0.5, 0.5], "wire_thickness_A": 13.3, "partner_thickness_A": 8.5, "wire_atoms_in_a_full_layer": 12, "wire_atoms_added_at_the_interface": 0, "wires_outer_layers": [{"atoms": 12, "spacing_from_the_partners_first_layer_A": 2.17}], "pairs_across_the_interface": {"Ir-Ru": {"shortest_A": 2.68, "within_3.44_A": {"pairs_per_nm2": 46.9, "mean_A": 2.68}}}, "work_of_separation_J_m2": 5.48, "work_of_parting_one_layer_within_the_wire_J_m2": 4.76, "found_by": "learned potentials' searches over translations and the number of the wire's atoms, with the lowest forms relaxed in r²SCAN. The orientation and termination were chosen, and the interface was kept sharp."}, "in_the_perfect_crystal": [{"form": "in place of Ir", "r²SCAN": {"site_without_the_guest": {"neighbours": "12 Ir at a mean 2.72 Å", "Voronoi_volume_A3": 14.2}, "guest_to_neighbours_A": {"Ir": [2.73, 2.73, 2.73, 2.73, 2.73, 2.73, 2.73, 2.73, 2.73, 2.73, 2.73, 2.73]}, "guest_Voronoi_volume_A3": 14.4, "largest_move_of_the_host_A": 0.02, "guest_Bader_charge_e": 1.64}}], "at_the_interface": [{"form": "in place of Ir, 3.3 Å from the plane", "such_places_per_nm2": 15.62, "r²SCAN": {"site_without_the_guest": {"neighbours": "12 Ir at a mean 2.72 Å", "Voronoi_volume_A3": 14.3}, "guest_to_neighbours_A": {"Ir": [2.72, 2.72, 2.72, 2.72, 2.72, 2.72, 2.74, 2.74, 2.74, 2.75, 2.75, 2.75]}, "guest_Voronoi_volume_A3": 14.5, "largest_move_of_the_host_A": 0.02, "guest_Bader_charge_e": 1.64, "segregation_energy_eV": 0.04}}, {"form": "in place of Ir, 1.1 Å from the plane", "such_places_per_nm2": 15.62, "r²SCAN": {"site_without_the_guest": {"neighbours": "3 Ru at a mean 2.68 Å and 9 Ir at a mean 2.73 Å", "Voronoi_volume_A3": 14.1}, "guest_to_neighbours_A": {"Ir": [2.72, 2.72, 2.72, 2.73, 2.73, 2.73, 2.73, 2.73, 2.73], "Ru": [2.74, 2.74, 2.75]}, "guest_Voronoi_volume_A3": 14.4, "largest_move_of_the_host_A": 0.03, "guest_Bader_charge_e": 1.63, "segregation_energy_eV": 0.61}}], "lowest_form": {"segregation_energy_eV": {"r²SCAN": 0.04, "PBEsol": 0.02, "RPBE": 0.02}, "agreement": "In r²SCAN, PBEsol and RPBE the value is within 0.05 eV of zero."}, "cohesion": {"method": "The cell is parted between its two materials by 13 Å of vacuum, with a dipole correction, and relaxed. The change in the work of separation is the guest's energy on the faces less that in its lowest form at the interface (Rice and Wang's measure), so a positive one strengthens it and a negative one embrittles it. This is ideal brittle parting, with no plasticity, and it matters only as far as the guest gathers there. r²SCAN relaxed 6 of the potential's forms on the faces. The two materials stay joined at the cell's second interface.", "lab_check": "This sort missed its lab check, of the sign of a guest's effect on adhesion. With the guest in the lowest form that counted on either face, r²SCAN (in some cases r²SCAN+rVV10) had the right sign in 12 of 13 cases where it lowers a measured adhesion, and in 6 of 11 where it raises one (3 of 11 before we found values on oxides' faces unsound, and stopped counting them). With the guest kept on the wire's face those were 9 of 13 and 9 of 11. Most of the measurements are loose, and a bare face can be far more reactive than a real one.", "doubts": ["Some of these results are doubtful; see the notes after them."], "with_the_guest_on_the_face_of_the_wire": {"form": "in place of Ir, 0.5 Å beyond the outermost plane of the face of Ir", "r²SCAN": {"site_without_the_guest": {"neighbours": "9 Ir at a mean 2.71 Å"}, "guest_off_that_site_A": 0.51, "guest_to_neighbours_A": {"Ir": [2.8, 2.8, 2.8, 2.8, 2.81, 2.81, 3.07, 3.07, 3.07]}, "largest_move_of_the_host_A": 0.04, "guest_Bader_charge_e": 1.6, "change_in_work_function_eV": -0.27, "segregation_energy_eV": -0.71}, "change_in_work_of_separation_eV_per_guest": {"r²SCAN": -0.75, "PBEsol": -0.86, "RPBE": -0.67}, "at_this_coverage": {"r²SCAN": {"J_m2": -0.16, "percent_of_the_clean_work": -2.9}}, "agreement": "The methods agree on the sign. In r²SCAN, PBEsol and RPBE it lowers the work of separation of the interface. They span 0.19 eV, or 22% of the largest."}, "with_the_guest_on_the_face_of_the_other_material": {"form": "added, 2.1 Å beyond the outermost plane of the face of Ru", "r²SCAN": {"guest_to_neighbours_A": {"Ru": [2.67, 2.67, 2.67]}, "largest_move_of_the_host_A": 0.06, "guest_Bader_charge_e": 1.19, "change_in_work_function_eV": -1.05, "segregation_energy_eV": 0.08}, "change_in_work_of_separation_eV_per_guest": {"r²SCAN": 0.05, "PBEsol": -0.3, "RPBE": 0.05}, "at_this_coverage": {"r²SCAN": {"J_m2": 0.01, "percent_of_the_clean_work": 0.2}}, "agreement": "In PBEsol it lowers the work of this parting, which isn't the easiest. In r²SCAN and RPBE the value is within 0.05 eV of zero. They span 0.35 eV, or 117% of the largest."}, "notes_on_the_results": {"doubts": ["The clean Ir parts more easily within itself, so this isn't where the joint would break, and its own atoms may also gain by staying on the other face."]}}, "structure": {"about": "The lowest form at the interface, relaxed in r²SCAN, in Å, from the guest outwards. The interface is normal to z.", "cell": [[8.156, 4.709, 0.0], [-8.156, 4.709, 0.0], [0.0, 0.0, 21.83]], "atoms": "Mg 0.00 0.00 0.00; Ir -1.36 2.36 -0.02; Ir 1.36 -2.36 -0.02; Ir -2.72 0.00 -0.02; Ir -1.36 -2.36 -0.02; Ir 1.36 2.36 -0.02; Ir 2.72 0.00 -0.02; Ir 0.00 -1.57 -2.25; Ir -1.36 0.79 -2.25; Ir 1.36 0.79 -2.25; Ir 1.37 -0.79 2.25; Ir 0.00 1.59 2.25; Ir -1.37 -0.79 2.25; Ir -2.71 1.56 2.22; Ir 0.00 -3.12 2.22; Ir 2.71 1.56 2.22; Ir 0.00 3.13 -2.23; Ir 2.71 -1.56 -2.23; Ir -2.71 -1.56 -2.23; Ru 1.36 0.79 4.41; Ru -1.37 0.79 4.40; Ru 0.00 -1.58 4.40; Ir 4.08 2.35 -0.02; Ir -4.08 2.35 -0.02; Ir 0.00 -4.71 -0.02; Ir -4.08 -0.79 2.23; Ir -2.72 -3.14 2.23; Ir -1.36 3.92 2.23; Ir 2.72 -3.14 2.23; Ir 4.08 -0.79 2.23; Ir 4.08 0.79 -2.24; Ir 2.72 3.14 -2.24; Ir -2.72 3.14 -2.24; Ir 1.36 -3.92 -2.24; Ir -1.36 -3.92 -2.24; Ir -4.08 0.79 -2.24; Ir -1.36 -0.78 -4.45; Ir 1.36 -0.78 -4.45; Ir 0.00 1.57 -4.45; Ru 0.00 3.14 4.41; Ru 2.72 -1.57 4.41; Ru -2.72 -1.57 4.41; Ir 5.44 0.00 -0.02; Ir -5.44 0.00 -0.02; Ir 0.00 -3.15 -4.47; Ir -2.72 1.57 -4.47; Ir 2.73 1.57 -4.47; Ru 2.71 3.14 4.40; Ru 4.07 0.78 4.40; Ru -2.72 3.14 4.40; Ru 1.36 -3.92 4.40; Ru -4.08 0.78 4.40; Ru -1.36 -3.92 4.40; Ir -2.71 -3.14 -4.45; Ir -4.07 -0.78 -4.45; Ir 2.71 -3.14 -4.45; Ir -1.36 3.92 -4.45; Ir 1.36 3.92 -4.45; Ir 4.08 -0.78 -4.45; Ir 0.00 0.00 -6.66; Ru 0.00 1.57 6.51; Ru 1.36 -0.79 6.51; Ru -1.36 -0.79 6.51; Ir -6.80 -0.78 2.23; Ir -2.72 0.00 -6.67; Ir -1.36 -2.35 -6.67; Ir 2.72 0.00 -6.67; Ir 1.36 -2.35 -6.67; Ir 1.36 2.35 -6.67; Ir -1.36 2.36 -6.67; Ru 2.72 1.57 6.51; Ru -2.72 1.57 6.51; Ru 0.00 -3.14 6.51; Ru 4.08 -0.79 6.51; Ru -4.08 -0.79 6.51; Ir -4.08 2.35 -6.66; Ir 0.00 -4.71 -6.66; Ir 4.08 2.35 -6.66; Ir -5.44 0.00 -6.67; Ir 5.44 0.00 -6.67; Ru 5.43 1.57 6.51; Ru -5.44 1.57 6.51; Ru 1.36 0.78 8.63; Ru -1.36 0.78 8.63; Ru 0.00 -1.57 8.63; Ir -1.36 0.78 -8.92; Ir 0.00 -1.57 -8.92; Ir 1.36 0.78 -8.92; Ru 2.72 -1.57 8.63; Ru 0.00 3.14 8.63; Ru -2.72 -1.57 8.63; Ru 6.80 -0.78 6.51; Ru -6.80 -0.78 6.51; Ir -2.72 -1.57 -8.92; Ir 2.72 -1.57 -8.92; Ir 0.00 3.14 -8.92; Ru 2.72 3.14 8.63; Ru 4.08 0.78 8.63; Ru -4.08 0.78 8.63; Ir -4.08 0.78 -8.92; Ir -1.36 -3.92 -8.92; Ir 4.08 0.78 -8.92; Ru 5.44 -1.57 8.63; Ir -5.44 -1.57 -8.92; Ir 5.44 -1.57 -8.92; Ru -1.36 -0.78 10.74; Ru 0.00 1.57 10.74; Ru 1.36 -0.78 10.74; Ru 6.80 0.78 8.63; Ru -6.80 0.78 8.63; Ru -2.72 1.57 10.74; Ru 0.00 -3.14 10.74; Ru 2.72 1.57 10.74; Ir -6.80 0.78 -8.92; Ru -2.72 -3.14 10.74; Ru -4.08 -0.78 10.74; Ru 4.08 -0.78 10.74; Ru -5.44 1.57 10.74; Ru -6.80 -0.78 10.74; Ru 6.80 -0.78 10.74"}, "run_times": ["relaxations with the learned potential PET-MAD, which propose the guest's sites, 3 runs (108 to 120 atoms): 93 to 213 s each on 16 vCPUs (AMD EPYC).", "r²SCAN relaxation, 7 runs (108 to 120 atoms): 135 to 488 s each on 8 vCPUs (AMD EPYC, AMD EPYC 9755).", "r²SCAN single point, with a search for lower electronic states, in the DFT code, 5 runs (108 to 120 atoms): 302 to 1,303 s each on 16 vCPUs (AMD EPYC, Intel Xeon).", "PBEsol stresses of the perfect crystal, for its lattice, in the DFT code (1 atoms): 5 s on 16 vCPUs (AMD EPYC).", "PBEsol single point, with a search for lower electronic states, in the DFT code, 2 runs (108 atoms): 196 to 249 s each on 8 vCPUs (AMD EPYC, AMD EPYC 9755).", "RPBE stresses of the perfect crystal, for its lattice, in the DFT code (1 atoms): 5 s on 16 vCPUs (AMD EPYC).", "RPBE single point, with a search for lower electronic states, in the DFT code, 2 runs (108 atoms): 175 to 268 s each on 8 vCPUs (AMD EPYC, AMD EPYC 9755).", "PBEsol single point, with a search for lower electronic states, in the DFT code, 2 runs (120 atoms): 502 to 507 s each on 16 vCPUs (AMD EPYC 9755, Intel Xeon).", "RPBE single point, with a search for lower electronic states, in the DFT code, 2 runs (120 atoms): 327 to 496 s each on 16 vCPUs (AMD EPYC, Intel Xeon 6975P-C).", "r²SCAN relaxation (120 atoms): 16 s on one H200.", "r²SCAN relaxation, 3 runs (120 to 121 atoms): 548 to 1,462 s each on 16 vCPUs (AMD EPYC 9755, Intel Xeon 6975P-C, Intel Xeon Platinum 8259CL).", "r²SCAN relaxation, 4 runs (120 to 121 atoms): 22 to 25 s each on one H100.", "r²SCAN single point, with a search for lower electronic states, in the DFT code (120 atoms): 90 s on one H200.", "r²SCAN single point, with a search for lower electronic states, in the DFT code, 3 runs (120 to 121 atoms): 94 to 103 s each on one H100.", "PBEsol single point, with a search for lower electronic states, in the DFT code, 4 runs (120 to 121 atoms): 30 to 49 s each on one H100.", "RPBE single point, with a search for lower electronic states, in the DFT code, 4 runs (120 to 121 atoms): 33 to 37 s each on one H100."]}